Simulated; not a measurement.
{"formula": "La2Pd4GeSi3", "space_group": "P-4m2", "property": "plasma frequency and Fermi velocity", "method": {"name": "r²SCAN", "program": "The DFT code and BoltzTraP2 26.3.1", "known_error": "In our tests on 28 metals, its plasma frequencies missed the measured ones by 13% in the median and were mostly too high, most of all in the magnets Fe and FeSn, at 1.7 and 2.6 times the measured."}, "notes": ["BoltzTraP2 interpolated the bands from 288 irreducible k-points. The sums over the Fermi surface are at 300 K, without spin–orbit coupling. The plasma frequency is Drude's, unscreened. All electrons are taken to have one mean free path λ, which isn't calculated. Correlations that make electrons heavier are left out."], "values": {"plasma_frequency_eV": 4.65, "rms_fermi_velocity_1e5_m_per_s": 5.54, "resistivity_times_mean_free_path_1e-16_ohm_m2": 13.2, "lowest_plasma_frequency_eV": 2.83, "highest_plasma_frequency_eV": 5.34, "resistivity_times_mean_free_path_along_best_axis_1e-16_ohm_m2": 10.2, "resistivity_times_mean_free_path_along_worst_axis_1e-16_ohm_m2": 33.0}, "structure": {"cell": {"a": 4.334, "c": 9.934}, "sites": [["La", "2g", 0, 0.5, 0.2543], ["Pd", "1a", 0, 0, 0], ["Pd", "1b", 0.5, 0.5, 0], ["Pd", "2g", 0, 0.5, 0.6273], ["Ge", "1c", 0.5, 0.5, 0.5], ["Si", "1d", 0, 0, 0.5], ["Si", "2g", 0, 0.5, 0.8754]], "relaxed_in": "r²SCAN", "starting_structure": "a calculated one from the Alexandria database"}, "ground_state": {"method": "r²SCAN", "program": "dft", "energy_above_hull_meV_per_atom": 23, "magnetic_order": "none"}, "notes_on_the_results": {"notes": ["The plasma frequency is 5.34 eV in the ab plane and 2.83 along c, with a root mean square of 4.65. On their own k-mesh, these sums have 0.50 states per eV and atom at the Fermi level.", "The resistivity times λ is 10.2 × 10⁻¹⁶ Ω m² in the ab plane and 33.0 along c, with a harmonic mean of 13.2."]}, "run_times": {"this_property": ["r²SCAN single point with band energies (10 atoms, 256 k-points, bands at 50 k-points): 25 s on 4 vCPUs (AMD EPYC).", "r²SCAN single point with band energies, 4 runs (10 atoms, 256 k-points): from 12 s (bands at 126 k-points) to 33 s (bands at 320 k-points) on 16 vCPUs (AMD EPYC), summing to 92 s.", "BoltzTraP2, band interpolation and Boltzmann transport, 3 runs (10 atoms): from 6 s (6 bands, 50 irreducible k-points) to 7 s (7 bands, 126 irreducible k-points) on 4 vCPUs (AMD EPYC), summing to 19 s.", "Together these used 27 vCPU-minutes."]}}